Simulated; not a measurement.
{"formula": "Cs2SeI6", "space_group": "Fm-3m", "property": "orbital make-up of the electronic states", "method": {"name": "r²SCAN+rVV10, with Löwdin's projections of the states", "program": "our DFT code", "known_error": "In our tests on 61 crystals, our DFT code and VASP agreed within 0.05 eV on a centre and 1 point on a share nine times in ten, but another choice of orbitals often changes a share by 10 to 60% of itself, and typically moves a centre by 0.1 eV, or by 0.3 for an early metal's d and 0.7 for a metal's p."}, "notes": ["Our DFT code projects the states on free atoms' orbitals, made orthogonal by Löwdin's method, and our own script averages over energy, so counts and shares are approximate.", "A shell's centre is the mean energy of the middle 80% of its filled states, over all its element's atoms, and its marks are the means around their 10% and 90% points. Its count includes its share of the bonds, so a formally empty shell has one too.", "Energies are from the valence-band top, and states are counted down to −17 eV. A shell may have gaps between its marks, so its centre is a mean and needn't be a level. Weight in a distant band can pull a mark far out, and the centre too.", "The shares of the highest filled and the lowest empty state are means over any states that are degenerate with them. Those within 0.3 eV can differ, since a flatter band nearby can outweigh that state.", "The rest of the states lies in shells that aren't named, such as most elements' outer s, or in no orbital, as between the atoms. Most metals' empty p shells aren't projected on, so their neighbours' counts and shares take in part of that weight.", "The empty d shell of Cs isn't projected on, so the other atoms' shares take in part of that weight.", "These states are calculated without spin–orbit coupling, which would split Cs 5p, I 5p and Se 4p.", "The remaining notes are on the crystal's structure and ground state.", "With spin–orbit coupling a gap in r²SCAN+rVV10 is usually too narrow, so it needn't be nearer the real one than the gap without."], "caution": "The crystal's structure or ground state is in some doubt; see the notes after the results.", "values": {"filled_shells": {"Cs 5p": {"electrons_per_atom": 6.0, "centre_eV": -7.37, "lower_mark_eV": -7.4, "upper_mark_eV": -7.3}, "Se 4p": {"electrons_per_atom": 3.6, "centre_eV": null, "lower_mark_eV": null, "upper_mark_eV": -3.3}, "I 5p": {"electrons_per_atom": 5.3, "centre_eV": -1.33, "lower_mark_eV": -3.4, "upper_mark_eV": -0.4}}, "shares_within_0.3_eV_of_the_valence_band_top_percent": {"I 5p": 99, "the rest": 1}, "shares_within_0.3_eV_of_the_conduction_band_bottom_percent": {"I 5p": 50, "Se 4p": 43, "the rest": 7}, "shares_of_the_highest_filled_state_percent": {"I 5p": 100}, "shares_of_the_lowest_empty_state_percent": {"Se 4p": 46, "I 5p": 46, "the rest": 8}}, "structure": {"cell": {"a": 11.453}, "sites": [["Cs", "8c", 0.25, 0.25, 0.25], ["Se", "4a", 0, 0, 0], ["I", "24e", 0.2464, 0, 0]], "relaxed_in": "r²SCAN+rVV10", "starting_structure": "a calculated one, made by putting other elements into a structure from the Materials Project or the Crystallography Open Database and relaxing it with the learned potential PET-OMat"}, "ground_state": {"method": "r²SCAN+rVV10", "program": "our DFT code", "energy_above_hull_meV_per_atom": 0, "magnetic_order": "none"}, "notes_on_the_results": {"notes": ["Part of Se 4p lies far down, among the s bands, which pull its lower mark down to −8.9 eV, and can pull its centre too, which comes out at −4.67 eV, so neither is given as a value.", "The highest energy at which Cs 5p holds most of the states is −7.28 eV, and the next band begins 2.35 eV above that.", "The remaining notes are on the crystal's structure and ground state.", "At its size, the gap in r²SCAN+rVV10 is typically 20 to 40% too narrow, by our tests, and can be under half the real one."]}, "run_times": {"this_property": ["Our DFT code, r²SCAN+rVV10 single point with density of states (9 atoms, 5×5×5 k-mesh, 9×9×9 k-mesh for the density of states): 19 s on 16 vCPUs (Intel Xeon)."]}}